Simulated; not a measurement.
{"formula": "FeCuSb", "space_group": "P4/nmm", "property": "band gap", "method": {"name": "HSE06, without phonons or spin–orbit coupling", "program": "dft", "known_error": "In our tests HSE06 closed several narrow gaps, of up to 0.3 eV, and an optical one of 0.75 eV. A zero can also be false where the real crystal has a lower symmetry."}, "notes": ["The run keeps the crystal's symmetry, so it could miss a gap that needs orbitals or charges to order.", "The remaining notes are on the crystal's structure and ground state.", "r²SCAN puts the magnetic metals Cr, Fe and Co too low in energy beside many of their compounds, so one that has been made can seem unstable, most of all where that element is among its competing phases.", "In square sheets of Fe in tetrahedra, r²SCAN gives moments that are too large, and often a gap. Real crystals with such sheets are mostly metals, with smaller moments or, as in FeSe and LiFeAs, no magnetic order.", "r²SCAN can give a metal moments that are too large, or that the real one lacks, and can choose the wrong order."], "values": {"band_gap_eV": 0.0}, "structure": {"origin_choice": 2, "cell": {"a": 3.872, "c": 6.382}, "sites": [["Fe", "2a", 0.75, 0.25, 0], ["Cu", "2c", 0.25, 0.25, 0.2774], ["Sb", "2c", 0.25, 0.25, 0.6965]], "relaxed_in": "r²SCAN", "starting_structure": "a calculated one from the Materials Cloud three-dimensional crystals database, as copied in the data set Massive Atomic Diversity"}, "ground_state": {"method": "r²SCAN", "program": "dft", "energy_above_hull_meV_per_atom": 45, "band_gap_eV": 0.0, "band_gap_with_spin_orbit_eV": 0.0, "magnetic_order": "ferromagnetic"}, "notes_on_the_results": {"notes": ["Neither spin has a gap at the Fermi level in HSE06."]}, "run_times": {"this_property": ["HSE06 single point with band energies (6 atoms, 245 k-points, bands at 8 k-points, spin-polarised): 4.1 min on 16 vCPUs (AMD EPYC).", "HSE06 single point (6 atoms, 245 k-points, spin-polarised): 39 s on 16 vCPUs (AMD EPYC).", "Together these used 76 vCPU-minutes."]}}